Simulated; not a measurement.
{"formula": "NaPO3NH3", "space_group": "P6_3", "property": "relaxed structure and formation energy", "method": {"name": "r²SCAN", "program": "dft", "known_error": "On oxides and halides in our tests, it missed measured formation enthalpies by 0.07 eV per atom and volumes by 1% on average. Its competing phases and elements may have used any of our builds. Put on one zero, their energies agreed within 0.13 meV per atom in nine of ten, but about one magnetic run in fifty ended in another state."}, "notes": ["A learned potential took the relaxation's first steps, and DFT finished it. No distortion of lower symmetry was looked for, except any that an order of spins or orbitals brings, so the crystal may be unstable against one.", "The hull is built from a list of measured and predicted phases of these elements, in the same method. Most of those were relaxed by a learned potential and then loosely by DFT, which in a few left the potential's cell as it was.", "The formation energy leaves out zero-point energy, which matters with so much hydrogen, and in our tests those of compounds rich in N–H bonds lay 0.06 to 0.19 eV per atom below their measured enthalpies.", "Our list of phases has no other structure of this formula, so none was compared.", "The gap in r²SCAN is typically 20 to 30% too narrow, by our tests."], "structure": {"cell": {"a": 5.743, "c": 5.995}, "sites": [["Na", "2a", 0, 0, 0], ["P", "2b", "1/3", "2/3", 0.1901], ["O", "6c", 0.1495, 0.3739, 0.2485], ["N", "2b", "1/3", "2/3", 0.8923], ["H", "6c", 0.1549, 0.6473, 0.8314]], "relaxed_in": "r²SCAN", "before_relaxation": {"source": "a calculated one from the Materials Project", "space_group": "P6_3", "cell": {"a": 5.806, "c": 6.141}, "sites": [["Na", "2a", 0, 0, 0], ["P", "2b", "1/3", "2/3", 0.1917], ["O", "6c", 0.148, 0.3748, 0.2493], ["N", "2b", "1/3", "2/3", 0.8975], ["H", "6c", 0.155, 0.6468, 0.8368]]}}, "values": {"formation_energy_eV_per_atom": -1.535, "energy_above_hull_meV_per_atom": 0, "cohesive_energy_eV_per_atom": 4.29, "band_gap_eV": 5.9, "gap_is_direct": true, "least_direct_gap_eV": 5.9, "density_g_per_cm3": 2.31, "volume_Å3_per_atom": 9.51, "magnetic_order": "none", "dimensions_of_bonding": 3, "is_polar": true, "nearest_neighbours_Å": {"N–H": 1.04, "P–O": 1.51, "Na–O": 2.39}, "neighbours": {"Na": "6 O (3 at 2.39 and 3 at 2.40 Å) [NaO₆ octahedron, angles 85 to 95°]", "P": "3 O at 1.51 Å and 1 N at 1.79 Å", "O": "1 P at 1.51 Å and 2 Na at 2.39 and 2.40 Å", "N": "3 H at 1.04 Å and 1 P at 1.79 Å", "H": "1 N at 1.04 Å, facing 1 O at 1.76 Å (N–H···O 175°)"}, "shortest_distances_of_other_pairs_Å": {"Na–Na": 3.0}, "lowest_mixture_of_other_formulas": [{"formula": "NH4PO2N2H4", "space_group": "P2_1/c", "share_of_atoms": 0.389, "formation_energy_eV_per_atom": -0.801, "structure_is_from": "the Materials Project"}, {"formula": "Na5P3O10", "space_group": "C2/c", "share_of_atoms": 0.375, "formation_energy_eV_per_atom": -2.42, "structure_is_from": "the Materials Project"}, {"formula": "(NH4)4P2O7", "space_group": "C2/c", "share_of_atoms": 0.201, "formation_energy_eV_per_atom": -1.06, "structure_is_from": "the Materials Project"}, {"formula": "NaPO3", "space_group": "P-1", "share_of_atoms": 0.035, "formation_energy_eV_per_atom": -2.407, "structure_is_from": "the Materials Project"}], "energy_above_that_mixture_meV_per_atom": -19}, "notes_on_the_results": {"notes": ["Through its 6 O, Na shares faces with 2 Na, and corners with 6 P. Through its 3 O and 1 N, P shares corners with 6 Na.", "The formation energy is relative to bcc Na, black P (measured enthalpies usually start from red P or else from white P, which lies higher), O₂ molecules, N₂ molecules and H₂ molecules.", "The relaxed crystal is itself among the listed phases, one from the Materials Project, and the Materials Project or the COD lists a sample in its space group.", "No moments survive from a start with parallel spins.", "The band gap is direct, at Γ."]}, "run_times": {"relaxation_and_ground_state": ["r²SCAN single point, 2 runs (18 atoms): 11 s (4×4×4 k-mesh, spin-polarised) and 18 s (7×7×7 k-mesh) on 4 vCPUs (AMD EPYC).", "r²SCAN relaxation (18 atoms, 4×4×4 k-mesh, 6 steps): 13 s on 4 vCPUs (AMD EPYC).", "r²SCAN single point with band energies (18 atoms, 4×4×4 k-mesh, bands at 68 k-points): 7 s on 16 vCPUs (AMD EPYC).", "r²SCAN single point with band energies (18 atoms, 4×4×4 k-mesh, bands at 3 k-points): 8 s on 4 vCPUs (AMD EPYC).", "Together these used 5.2 vCPU-minutes."]}}